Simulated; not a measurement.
{"material": "amorphous Ta₅₅Ge₂₅Si₁₄Nb₆ oxide", "family": "optical oxide films and glasses", "design": {"base": "Ta", "second": "Ge", "second_percent": 25, "third": "Si", "third_percent": 14, "fourth": "Nb", "fourth_percent": 6}, "nominal_atomic_percent": {"Ge": 7.56, "Nb": 1.82, "O": 69.74, "Si": 4.24, "Ta": 16.64}, "method": "One cell of this glass, which learned potentials quenched from the melt and DFT then relaxed. One cell's values scatter about the glass's. Springs kept the hot anions from pairing. So fast a quench leaves more disorder than a real glass has, and the composition may really crystallise or unmix. VASP then calculated the cells in r²SCAN+rVV10 at one k-point, without spin. A cell counts as relaxed if no force is over 0.15 eV/Å. A learned potential proposes how the ions follow a strain or a field, and directions in which it slides are pinned. That can leave one cell's modulus a fifth too high. The moduli are Voigt's averages, an upper bound. Neighbours are counted within 1.32 times the cation's usual distance to its three nearest anions, and their means are over the cations. The mean bond length averages each kind of bond's median. The formation energy is from the elements' crystals and molecules, whose runs had their own cutoff and k-meshes, with no correction. The electrons' responses are plain r²SCAN's. The spectrum is of independent electrons on a finer mesh, with the empty bands raised by HSE06's shift. Tauc's line is fitted where α is 30,000 to 200,000 per cm, and no gap is given where it ends well below the cells' lowest transitions. The index is at 633 nm, from ε∞ in a finite field, with that spectrum's dispersion.", "check_against_measurements": {"summary": "Against measurements on dense films and bulk glasses of oxides and oxynitrides, this method's mean error, and its root-mean-square error in a change, were: density 1% low and 5% (45 cases); Young's modulus 18% low and 21% (29 cases); index 1% high and 3% (34 cases); dielectric constant κ 3% low and 37% (76 cases); Tauc gap 13% low and 23% (31 cases, and 1 with no value). Over amorphous materials of all sorts, they were 1% high and 2% for 50 bond lengths, and 1% high and 13% for 53 coordination numbers. No formation energy or thermal conductivity was compared.", "properties": {"density": {"bar": "met", "least_change_taken_as_resolved": "12%"}, "Young's modulus": {"bar": "missed, with an error in a change of 21% (23% among films), against a bar of 11% and 64% for predicting no change", "least_change_taken_as_resolved": "26%"}, "refractive index": {"bar": "missed, with an error in a change of 4.1% among films, against a bar of 3.5% and 19% for predicting no change", "least_change_taken_as_resolved": "7%"}, "dielectric constant κ": {"bar": "missed, with an error in a change of 37% (45% among films), against a bar of 15% and 90% for predicting no change", "least_change_taken_as_resolved": "57%"}, "Tauc gap": {"bar": "missed, with an error in a change of 23%, against a bar of 9% and 39% for predicting no change", "least_change_taken_as_resolved": "26%"}, "mean bond length": {"bar": "missed, with an error in a change of 2.7% among films, against a bar of 2% and 22% for predicting no change", "least_change_taken_as_resolved": "4%"}, "mean coordination number": {"bar": "missed, with an error in a change of 13% (15% among films), against a bar of 10% and 69% for predicting no change", "least_change_taken_as_resolved": "17%"}}}, "atoms_in_the_cell": {"Ge": 7, "Nb": 2, "O": 67, "Si": 4, "Ta": 16}, "density_g_per_cm3": 5.574, "youngs_modulus_gpa": 77.487, "mean_coordination": 5.241, "mean_bond_length_angstrom": 1.895, "formation_energy_ev_per_atom": -2.708, "bulk_modulus_gpa": 52.057, "shear_modulus_gpa": 30.947, "failures": [], "structure_from_the_learned_potential": {"cubic_cell_side_angstrom": 11.247, "positions_angstrom": {"Ge": [[9.588, 2.518, 9.674], [7.09, 1.041, 6.53], [10.928, 5.042, 8.588], [9.324, 9.589, 0.686], [2.469, 3.586, 8.441], [9.67, 4.546, 3.061], [9.512, 0.036, 4.22]], "Nb": [[4.2, 11.08, 4.85], [0.799, 10.215, 2.722]], "O": [[3.019, 1.255, 5.295], [5.547, 6.04, 4.777], [3.42, 11.153, 0.216], [8.17, 8.425, 4.655], [0.45, 3.184, 1.258], [1.875, 2.059, 8.976], [10.389, 6.838, 0.72], [0.67, 3.062, 5.321], [9.014, 2.564, 0.203], [4.269, 2.377, 0.852], [9.278, 4.145, 4.705], [2.052, 10.493, 3.912], [10.373, 4.572, 7.03], [8.124, 1.717, 9.178], [2.638, 4.252, 0.493], [6.115, 0.827, 7.999], [2.821, 3.772, 6.772], [4.493, 8.476, 0.336], [9.41, 8.705, 7.426], [8.703, 4.905, 1.529], [8.46, 8.351, 11.101], [3.638, 9.26, 8.993], [10.405, 0.313, 2.656], [5.349, 9.506, 4.185], [7.093, 6.328, 0.107], [10.549, 9.854, 4.419], [10.147, 1.222, 5.238], [10.266, 10.85, 8.415], [9.892, 4.26, 9.758], [6.308, 3.74, 0.075], [1.387, 4.856, 8.955], [1.726, 7.968, 10.594], [4.691, 5.537, 1.885], [1.212, 0.641, 1.534], [8.093, 2.435, 6.374], [1.86, 6.328, 1.662], [9.283, 6.44, 3.198], [6.927, 1.482, 1.734], [10.645, 7.231, 5.762], [2.054, 9.263, 1.473], [2.836, 4.816, 3.812], [10.526, 2.194, 8.058], [7.881, 10.939, 3.777], [4.212, 0.394, 2.966], [3.53, 9.926, 6.265], [9.408, 2.744, 2.55], [1.406, 0.092, 7.16], [0.13, 4.877, 3.07], [1.585, 10.504, 9.54], [6.308, 0.364, 10.679], [0.971, 8.51, 7.365], [6.509, 10.106, 1.65], [8.258, 10.909, 6.513], [4.556, 3.286, 4.818], [10.687, 6.764, 8.542], [6.732, 7.534, 2.257], [7.807, 10.305, 8.993], [8.945, 8.783, 2.284], [2.407, 2.605, 2.888], [5.764, 0.666, 5.421], [11.032, 9.597, 0.68], [0.268, 8.218, 2.923], [10.854, 1.386, 10.499], [6.627, 3.962, 2.932], [4.013, 3.598, 9.286], [8.663, 11.195, 0.578], [4.634, 5.915, 10.587]], "Si": [[8.931, 10.187, 7.824], [7.072, 0.495, 9.266], [10.736, 7.787, 7.307], [7.031, 0.143, 0.867]], "Ta": [[10.014, 3.004, 6.004], [8.498, 6.936, 1.255], [10.588, 1.775, 1.243], [4.36, 4.059, 11.034], [5.404, 6.872, 0.766], [7.486, 3.258, 1.417], [1.751, 4.471, 2.211], [5.022, 4.75, 3.754], [2.314, 9.765, 7.693], [3.012, 9.434, 10.82], [3.153, 1.166, 1.677], [6.954, 9.248, 3.351], [9.929, 7.953, 4.183], [0.809, 7.692, 0.972], [2.584, 3.075, 5.023], [0.541, 0.717, 8.753]]}}, "structure_relaxed_by_dft": {"cubic_cell_side_angstrom": 11.245, "positions_angstrom": {"Ge": [[9.587, 2.511, 9.681], [7.076, 1.049, 6.524], [10.921, 5.044, 8.598], [9.319, 9.582, 0.688], [2.471, 3.592, 8.468], [9.673, 4.554, 3.065], [9.493, 0.04, 4.24]], "Nb": [[4.192, 11.076, 4.833], [0.774, 10.205, 2.733]], "O": [[3.025, 1.266, 5.274], [5.545, 6.093, 4.731], [3.413, 11.163, 0.22], [8.161, 8.408, 4.657], [0.465, 3.189, 1.242], [1.872, 2.063, 8.995], [10.401, 6.842, 0.711], [0.668, 3.065, 5.319], [9.016, 2.553, 0.217], [4.278, 2.378, 0.87], [9.283, 4.151, 4.714], [2.067, 10.504, 3.882], [10.385, 4.585, 7.026], [8.116, 1.724, 9.183], [2.635, 4.238, 0.471], [6.104, 0.838, 7.998], [2.808, 3.766, 6.791], [4.49, 8.477, 0.332], [9.404, 8.709, 7.417], [8.72, 4.898, 1.51], [8.452, 8.343, 11.098], [3.648, 9.286, 8.994], [10.392, 0.309, 2.668], [5.332, 9.502, 4.173], [7.091, 6.312, 0.102], [10.537, 9.844, 4.419], [10.175, 1.215, 5.247], [10.257, 10.863, 8.394], [9.885, 4.259, 9.769], [6.325, 3.736, 0.083], [1.384, 4.864, 8.973], [1.733, 7.962, 10.587], [4.698, 5.485, 1.852], [1.198, 0.646, 1.542], [8.091, 2.441, 6.358], [1.891, 6.329, 1.668], [9.269, 6.428, 3.187], [6.923, 1.475, 1.754], [10.647, 7.223, 5.761], [2.051, 9.265, 1.475], [2.846, 4.811, 3.806], [10.524, 2.206, 8.055], [7.869, 10.92, 3.78], [4.232, 0.396, 2.955], [3.512, 9.933, 6.246], [9.422, 2.743, 2.564], [1.417, 0.111, 7.163], [0.14, 4.877, 3.058], [1.566, 10.499, 9.552], [6.304, 0.367, 10.684], [0.953, 8.523, 7.368], [6.51, 10.088, 1.648], [8.251, 10.914, 6.499], [4.564, 3.319, 4.852], [10.671, 6.768, 8.55], [6.727, 7.516, 2.253], [7.804, 10.312, 8.99], [8.941, 8.768, 2.289], [2.413, 2.609, 2.894], [5.753, 0.675, 5.406], [11.033, 9.598, 0.695], [0.267, 8.199, 2.926], [10.851, 1.377, 10.508], [6.647, 3.967, 2.945], [4.027, 3.588, 9.294], [8.66, 11.191, 0.585], [4.631, 5.919, 10.57]], "Si": [[8.92, 10.189, 7.815], [7.063, 0.501, 9.267], [10.726, 7.785, 7.308], [7.024, 0.139, 0.875]], "Ta": [[10.019, 3.004, 6.014], [8.508, 6.919, 1.242], [10.599, 1.77, 1.253], [4.382, 4.065, 11.045], [5.407, 6.87, 0.755], [7.501, 3.246, 1.429], [1.76, 4.462, 2.192], [5.033, 4.764, 3.747], [2.31, 9.772, 7.694], [3.01, 9.44, 10.813], [3.148, 1.167, 1.681], [6.946, 9.224, 3.35], [9.927, 7.946, 4.181], [0.827, 7.688, 0.977], [2.59, 3.097, 5.026], [0.536, 0.719, 8.76]]}}, "run_times": ["melt and quench on the learned potential PET-MAD-S 1.6 (with VASP's single points, to correct its pressure), 6 runs (96 to 99 atoms): 5,624 to 8,485 s each on 4 vCPUs (AMD EPYC).", "r²SCAN+rVV10 relaxation in VASP, 6 runs (96 to 99 atoms): 515 to 1,199 s each on 16 vCPUs (AMD EPYC, Intel Xeon).", "r²SCAN response to a field in VASP, 4 runs (96 to 99 atoms): 1,804 to 4,428 s each on 16 vCPUs (AMD EPYC).", "r²SCAN response to a field in VASP (again, by damped steps, as the Born charges had missed their sum rule) (99 atoms): 5,505 s on 16 vCPUs (AMD EPYC).", "r²SCAN+rVV10 force constants in VASP, 4 runs (96 to 99 atoms): 980 to 1,728 s each on 16 vCPUs (AMD EPYC).", "r²SCAN+rVV10 elastic constants in VASP, 6 runs (96 to 99 atoms): 1,131 to 2,653 s each on 16 vCPUs (AMD EPYC, Intel Xeon).", "HSE06 levels in VASP, 4 runs (96 to 99 atoms): 192 to 379 s each on 16 vCPUs (AMD EPYC, Intel Xeon).", "r²SCAN optical spectrum in VASP, 4 runs (96 to 99 atoms): 574 to 1,180 s each on 16 vCPUs (AMD EPYC)."]}